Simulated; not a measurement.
{"formula": "Ti", "space_group": "Cmcm", "property": "magnetic moments under pressure", "method": {"name": "r²SCAN, from cells of slightly less and more volume with the shape and atoms relaxed, at 0 K", "program": "dft", "known_error": "In our tests of r²SCAN on three strongly magnetic metals, the net moment's fall with pressure was within 12% of the measured one in two of them, but three times too small in YFe₂, and in 29 crystals whose d ln m/d ln V was 1 or more, another meta-GGA found no magnetic order in half, and typically differed by a factor of two in the rest."}, "caution": "The crystal's structure or ground state is in some doubt; see the notes after the results.", "values": {"log_moment_slope_with_log_volume": 9.16, "hydrostatic_bulk_modulus_GPa": 98.4}, "measured": ["Measured on Ti (α (hcp), P63/mmc): bulk modulus 105.1 GPa.", "Measured on Ti (P63/mmc): bulk modulus 105.1 GPa (isothermal).", "Measured on Ti (P63/mmc): bulk modulus 110 GPa (commercial purity)."], "structure": {"cell": {"a": 2.811, "b": 10.767, "c": 4.56}, "sites": [["Ti", "4c", 0, 0.0631, 0.25], ["Ti", "4c", 0, 0.3178, 0.25]], "relaxed_in": "r²SCAN", "starting_structure": "a calculated one from the Alexandria database"}, "ground_state": {"method": "r²SCAN", "program": "dft", "energy_above_hull_meV_per_atom": 29, "magnetic_order": "ferrimagnetic"}, "notes_on_the_results": {"notes": ["With 2% less and more volume (steps of 0.02 in ln V), and the shape and atoms relaxed, in the same magnetic order, the pressure changes by +2.05 and −1.89 GPa, which is a bulk modulus of 98.4 GPa. Each 1% of volume changes a by 0.16%, b by 0.46% and c by 0.38%.", "The integral of the spin density's size, which is 0.48 μB per atom, changes by −19.07% when squeezed and by +17.57% when stretched, so d ln m/d ln V is 9.16. The net moment changes by +0.005 and −0.005 μB per formula unit.", "The remaining notes are on the crystal's structure and ground state.", "The crystal lies 29 meV per atom above another structure of this formula, one from the Materials Project in space group P6/mmm.", "DFT often gives a metal weak moments that the real one lacks, so this one's may not be real."]}, "run_times": {"this_property": ["r²SCAN relaxation in a fixed cell, 8 runs (4 atoms, 3,072 k-points, spin-polarised): from 11 s (1 step) to 31 s (3 steps) on 16 vCPUs (AMD EPYC), summing to 3.1 min."]}}